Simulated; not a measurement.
{"formula": "Sc4PdAg2Al", "space_group": "R-3m", "property": "Bader charges", "method": {"name": "r²SCAN, with Bader's analysis of the density", "program": "our DFT code", "known_error": "In our tests on over 100 crystals, our DFT code's and VASP's mean charges of an element differed by 0.01 e in the median, and by about 0.3 e at most, in perchlorates, where our DFT code's match a calculation with all the electrons."}, "notes": ["A Bader charge is not an oxidation state: in a salt it's usually smaller, and in an alloy it also counts how the atoms share the space.", "Our own script averages the atoms' charges, and gives any maximum of the density on a bond between two like atoms of a non-metal or metalloid to those atoms.", "Electrons between the atoms, as in an electride, count as an atom's unless the density has a maximum there."], "structure": {"cell": {"a": 4.785, "c": 23.38}, "sites": [["Sc", "6c", 0, 0, 0.1199], ["Sc", "6c", 0, 0, 0.3715], ["Pd", "3a", 0, 0, 0], ["Ag", "6c", 0, 0, 0.2427], ["Al", "3b", 0, 0, 0.5]], "relaxed_in": "r²SCAN", "starting_structure": "a calculated one from the Alexandria database"}, "values": {"mean_charges_e": {"Sc": 1.51, "Pd": -1.96, "Ag": -1.51, "Al": -1.08}, "mean_basin_volumes_Å3": {"Sc": 11.9, "Pd": 28.6, "Ag": 26.6, "Al": 25.1}}, "ground_state": {"method": "r²SCAN", "program": "our DFT code", "energy_above_hull_meV_per_atom": 7, "magnetic_order": "none"}, "run_times": {"this_property": ["Our DFT code, r²SCAN single point with Bader charges (8 atoms, 784 k-points): 23 s on 4 vCPUs (AMD EPYC)."]}}